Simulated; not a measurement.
{"formula": "AgIrS2", "space_group": "R-3m", "property": "effective masses", "method": {"name": "r²SCAN without spin–orbit coupling or phonons, as the bare bands' conductivity masses, averaged over each edge's carriers at 300 K", "program": "The DFT code and BoltzTraP2 26.3.1"}, "notes": ["A carrier's mass is the harmonic mean over directions.", "The distance to the next band is the least at one k-point, among the states within 0.1 eV of the edge.", "Coordinates of k are in the reciprocal axes of the conventional cell.", "The remaining notes are on the crystal's structure and ground state.", "r²SCAN puts Cu's and Ag's filled d levels too high, so such a compound's gap is typically 0.6 to 1.1 eV too narrow, and can close."], "caution": "Some of these results are doubtful; see the notes after them.", "values": {"electron_mass_mₑ": 0.34, "electron_masses_by_direction_mₑ": {"in the ab plane": 0.36, "along c": 0.31}, "electron_density_of_states_mass_mₑ": 1.2, "effective_density_of_conduction_states_at_300_K_per_cm3": 3.2e+19, "conduction_bottom_at": "near k = (0, 0.3, 0.88)", "distance_to_the_next_conduction_band_eV": 2.04, "hole_mass_mₑ": 0.78, "hole_masses_by_direction_mₑ": {"in the ab plane": 1.0, "along c": 0.53}, "hole_density_of_states_mass_mₑ": 3.2, "effective_density_of_valence_states_at_300_K_per_cm3": 1.5e+20, "valence_top_at": "near k = (0.01, 0.18, 1.28)", "distance_to_the_next_valence_band_eV": 0.29}, "structure": {"cell": {"a": 3.571, "c": 21.307}, "sites": [["Ag", "3a", 0, 0, 0], ["Ir", "3b", 0, 0, 0.5], ["S", "6c", 0, 0, 0.1117]], "relaxed_in": "r²SCAN", "starting_structure": "a calculated one from the Alexandria database"}, "ground_state": {"method": "r²SCAN", "program": "dft", "energy_above_hull_meV_per_atom": 0, "magnetic_order": "none"}, "notes_on_the_results": {"notes": ["The gap of these bands, 1.07 eV, is well under HSE06's with spin–orbit coupling, 1.85, so their edges may be other states than the real ones, or have other shapes."], "on_the_method": {"known_error": "These bands' gap is far from HSE06's, which our tests don't cover, and a light band's mass can then be off by a factor of two or more."}}, "run_times": {"this_property": ["r²SCAN single point with band energies, 7 runs (4 atoms, 196 k-points): from 5 s (bands at 80 k-points) to 10 s (bands at 320 k-points) on 4 vCPUs (AMD EPYC), summing to 56 s.", "BoltzTraP2, band interpolation and Boltzmann transport (4 atoms, 3 bands, 640 irreducible k-points): 43 s on 4 vCPUs (AMD EPYC).", "Together these used 6.6 vCPU-minutes."]}}